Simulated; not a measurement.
{"formula": "ZnMn(SeO4)2", "space_group": "I-4m2", "property": "piezoelectric response", "method": {"name": "r²SCAN+U (U = 1.7 eV on Mn), from the Berry phases and stresses of strained cells, the Born charges and the vibrations at Γ, at 0 K", "program": "dft", "known_error": "In our tests of r²SCAN on three crystals like wurtzite, d₃₃ was 2 to 20% from the measured one, and a soft crystal's coefficients, or those whose electrons' and atoms' parts largely cancel, can be much further off; none of those tests was on a magnet."}, "notes": ["The coefficients are the independent ones of one domain, in Voigt's notation, with x along a and y in the plane of a and b. e is for a held strain, and d for a free crystal. Both change sign in the inverted crystal.", "The remaining notes are on the crystal's structure and ground state.", "In our tests on oxides of divalent Mn or Ni, the gap in r²SCAN with a U was mostly too narrow, by up to 1.8 eV.", "r²SCAN+U can choose the wrong magnetic order, or give one to a crystal that really has none."], "caution": "Some of these results are doubtful; see the notes after them.", "structure": {"cell": {"a": 6.844, "c": 6.066}, "sites": [["Zn", "2a", 0, 0, 0], ["Mn", "2c", 0, 0.5, 0.25], ["Se", "2b", 0, 0, 0.5], ["Se", "2d", 0, 0.5, 0.75], ["O", "8i", 0.1837, 0, 0.6757], ["O", "8i", 0.314, 0, 0.077]], "relaxed_in": "r²SCAN+U (U = 1.7 eV on Mn)", "starting_structure": "a calculated one from the Alexandria database"}, "values": {"largest_longitudinal_e_C_per_m2": null, "largest_longitudinal_d_pC_per_N": null, "largest_shear_d_pC_per_N": null, "size_of_hydrostatic_d_pC_per_N": null, "largest_longitudinal_g_mV_m_per_N": null, "largest_thickness_coupling_k2_percent": null, "largest_shear_thickness_coupling_k2_percent": null, "largest_clamped_film_e31f_C_per_m2": null, "largest_harvesting_figure_GPa": null, "e_C_per_m2": null, "d_pC_per_N": null}, "ground_state": {"method": "r²SCAN+U", "program": "dft", "energy_above_hull_meV_per_atom": 118, "magnetic_order": "antiferromagnetic"}, "notes_on_the_results": {"notes": ["No reliable coefficients were found. With the atoms free, the lowest eigenvalue of the elastic constants, which counts a shear's constant twice, is −231.8 GPa, and still −59.0 GPa with the vibrations and strains stiffened by their likely error, so in this method the structure is mechanically unstable. The lowest eigenvalue belongs to a strain in the proportions ε₄ = ε₅ = 1, with x along a and y in the plane of a and b. What the strained cells gave in r²SCAN+U follows. Those numbers are for a cell that is held in this shape, and don't count as results. Elastic constants, with the atoms free and no field: C₁₁ = 124, C₁₂ = 44.7, C₁₃ = 92.1, C₃₃ = 252, C₄₄ = −116 and C₆₆ = 19.4 GPa. Piezoelectric stress coefficients, with x along a and y in the plane of a and b: e₁₅ = 3.75 and e₃₁ = −0.07 C/m².", "The lowest vibration at Γ, at 26 cm⁻¹, is too near zero to tell whether the crystal would distort."]}, "run_times": {"this_property": ["r²SCAN+U finite-difference Γ-point phonons with their ground state (24 atoms, 48 k-points, spin-polarised): 7.5 min on 16 vCPUs (Intel Xeon).", "r²SCAN+U single point with Berry-phase polarisation, 28 runs (24 atoms, 75 k-points, spin-polarised): 13 to 98 s each on 16 vCPUs (Intel Xeon), summing to 18 min.", "HSE06 single point (24 atoms, 18 k-points, spin-polarised): 64 s on 16 vCPUs (Intel Xeon).", "HSE06 DFPT permittivity and Born charges with their ground state (24 atoms, 18 k-points, further k-points of its own for the field's response, spin-polarised): 6.6 min on 32 vCPUs (Intel Xeon).", "Together these used 11 vCPU-hours."]}}